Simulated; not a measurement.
{"formula": "PtTe2", "space_group": "P-3m1", "property": "pair of antisites", "of": {"defect": "Pt and Te on each other's sites", "charge": 0}, "method": {"name": "r²SCAN+rVV10 supercell, relaxed in a fixed cell", "program": "dft", "known_error": "It wasn't checked against measurement; in seven tests a larger cell changed it by up to 0.34 eV, and may change it by more where the two atoms aren't neighbours or leave their sites."}, "notes": ["Two nearby atoms of unlike elements, from among Pt and Te, were exchanged in a supercell of 54 atoms that repeats every 12.1 Å, and all atoms were relaxed in the fixed cell.", "The values leave out spin–orbit coupling."], "structure": {"cell": {"a": 4.041, "c": 5.301}, "sites": [["Pt", "1a", 0, 0, 0], ["Te", "2d", "1/3", "2/3", 0.2569]], "relaxed_in": "r²SCAN+rVV10", "starting_structure": "a measured one from the Crystallography Open Database"}, "values": {"energy_to_exchange_two_nearby_atoms_eV": 2.44}, "ground_state": {"method": "r²SCAN+rVV10", "program": "dft", "energy_above_hull_meV_per_atom": 0, "magnetic_order": "none"}, "notes_on_the_results": {"notes": ["The pair is Pt–Te (2.70 Å), whose exchange takes 2.44 eV.", "The mean distance to the atoms that were nearest to each site goes from 2.70 to 2.96 Å with Te on Pt's site (5 Te and 1 Pt, which end at 2.58 to 3.35 Å) and from 2.70 to 2.80 Å with Pt on Te's site (1 Te and 2 Pt, which end at 2.58 to 2.91 Å). The distances that shorten by 0.4 Å or more, to under 3.6 Å, are 1 Pt–Te from 3.48 to 2.75 Å and 2 Pt–Te from 3.48 to 2.88 Å.", "A learned potential (PET-OMat) gave DFT its first guess, and found no other low minimum by pushing the atoms around this pair, leaving aside any in which it goes back."]}, "run_times": {"this_property": ["The learned potential PET-OMat, relaxations of a supercell with an antisite pair (54 atoms, 1 defect position): 17 s on 16 vCPUs (AMD EPYC).", "r²SCAN+rVV10 relaxation in a fixed cell, 2 runs (54 atoms, 16 k-points): 78 s (6 steps) and 1.8 min (5 steps) on 16 vCPUs (AMD EPYC).", "r²SCAN+rVV10 single point, 3 runs (54 atoms): from 86 s (16 k-points, spin-polarised) to 4.3 min (5×5×5 k-mesh) on 16 vCPUs (AMD EPYC), summing to 7.7 min.", "r²SCAN+rVV10 single point, 2 runs (3 atoms): 5 s (288 k-points) and 11 s (2,250 k-points) on 4 vCPUs (AMD EPYC).", "Together these used 3.0 vCPU-hours.", "Its runs, timed or not, include those on the perfect crystal."]}}